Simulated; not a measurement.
{"material": "amorphous Ta₅₈Y₃₁Hf₁₁ oxide", "nominal_atomic_percent": {"Hf": 3.51, "O": 68.1, "Ta": 18.5, "Y": 9.89}, "how_its_cells_were_made": "The learned potential PET-MAD-S 1.6 cooled 6 melts of about 99 atoms (starting temperature 4000 to 4500 K) at 89 to 99 K/ps, with its pressure corrected to DFT's, to 45% of their starting temperature, and then to 300 K in a few ps. VASP, in r²SCAN+rVV10 without spin, then relaxed each glass's atoms and volume at 0 K. Springs kept the hot anions from pairing. So fast a quench leaves more disorder than a real glass has, and the composition may really crystallise or unmix.", "cell": "Number 1 of 6. One cell's values scatter about the glass's.", "atoms_in_the_cell": {"Hf": 4, "O": 68, "Ta": 18, "Y": 10}, "structure": {"method": "A learned potential's quench, last relaxed in r²SCAN+rVV10 by our DFT code.", "cubic_cell_side_angstrom": 10.957, "positions_angstrom": {"Hf": [[6.74, 6.86, 6.76], [4.58, 1.9, 9.29], [7.17, 10.56, 5.88], [9.97, 3.36, 6.71]], "O": [[10.28, 8.6, 5.33], [3.95, 8.24, 9.91], [1.61, 10.31, 5.32], [6.83, 7.71, 8.71], [5.63, 10.76, 4.4], [10.21, 9.34, 7.7], [0.87, 0.45, 7.38], [10.21, 7.26, 9.27], [1.38, 6.03, 8.59], [3.34, 1.49, 5.32], [8.25, 7.99, 10.74], [1.99, 7.92, 6.68], [7.18, 0.45, 1.4], [8.15, 8.51, 2.3], [10.46, 5.26, 5.6], [0.8, 1.0, 10.29], [8.34, 3.8, 5.52], [1.22, 3.94, 3.12], [2.94, 7.55, 1.9], [2.23, 6.09, 4.5], [9.22, 5.19, 10.78], [10.33, 10.82, 4.11], [5.42, 2.31, 0.37], [6.77, 4.74, 0.06], [9.06, 0.51, 6.38], [4.27, 6.02, 10.93], [9.73, 4.73, 8.34], [4.54, 9.61, 1.95], [8.02, 2.9, 7.81], [3.75, 8.65, 4.54], [10.01, 1.76, 1.62], [6.12, 5.0, 5.75], [1.29, 1.08, 2.55], [4.4, 3.51, 4.62], [3.25, 5.33, 6.66], [0.55, 8.45, 3.07], [9.4, 3.62, 3.13], [7.61, 9.93, 7.86], [5.03, 3.03, 7.66], [3.9, 3.82, 9.84], [4.47, 4.5, 2.18], [4.06, 10.25, 7.2], [8.7, 7.24, 7.25], [5.92, 7.26, 1.66], [4.24, 1.07, 2.52], [9.86, 10.08, 1.59], [8.99, 10.26, 10.12], [6.16, 9.64, 0.04], [8.02, 9.75, 4.35], [9.77, 6.29, 2.87], [6.42, 1.68, 5.81], [6.36, 2.63, 3.26], [5.0, 6.52, 4.22], [7.86, 6.66, 4.89], [7.28, 5.0, 2.94], [6.84, 5.02, 8.19], [0.93, 6.06, 0.49], [1.08, 3.41, 7.21], [0.82, 3.71, 9.94], [4.06, 0.25, 10.49], [2.84, 1.55, 8.27], [6.36, 8.69, 5.97], [4.7, 7.24, 7.21], [0.03, 2.41, 5.1], [10.19, 2.05, 8.31], [1.67, 9.95, 1.07], [8.17, 2.62, 10.32], [6.13, 0.79, 8.86]], "Ta": [[1.02, 2.23, 8.79], [5.05, 1.61, 4.17], [8.98, 5.29, 4.32], [8.06, 9.68, 0.71], [4.36, 7.89, 0.79], [10.64, 10.4, 6.15], [2.69, 0.3, 6.6], [3.33, 7.15, 5.7], [0.05, 2.53, 3.22], [5.54, 4.83, 3.77], [9.76, 9.16, 3.51], [5.2, 0.28, 0.99], [0.12, 5.56, 9.92], [8.14, 4.28, 9.42], [4.95, 4.31, 0.38], [6.54, 3.41, 6.7], [0.41, 0.28, 1.02], [8.67, 8.41, 8.78]], "Y": [[8.35, 0.88, 8.75], [3.54, 6.08, 8.73], [1.14, 6.35, 2.62], [8.02, 6.43, 1.33], [2.25, 3.99, 5.37], [7.97, 2.63, 1.64], [5.4, 9.43, 8.73], [5.94, 8.57, 3.74], [2.42, 9.71, 3.14], [10.95, 7.09, 7.04]]}}, "density": {"method": "The volume that VASP's r²SCAN+rVV10 gave after the learned potential's quench.", "known_error": "It was 4% from the measured density (root mean square) in 45 oxide glasses and dense films.", "g_per_cm3": 7.51}, "thermal_conductivity": {"method": "Calculated by the harmonic theory of Allen and Feldman, in r²SCAN+rVV10 without spin, by our plane-wave PAW DFT code. That relaxed the cell's atoms again at its volume, to 0.003 eV/Å, and found its force constants by perturbation theory, at 500 eV and Γ. They were interpolated to 4×4×4 wavevectors, with the long-ranged forces of the Born charges. A mode's diffusivity sums its couplings to the others by the heat flux, and we gave that sum's delta function a Gaussian's standard deviation of 1.1 meV, which is four spacings of the lower half of the modes. The modes have Bose–Einstein statistics, and the structure is frozen at every temperature. Anharmonicity, the long free paths of sound waves, any electrons' heat and a film's interfaces are left out.", "known_error": "It usually reads low, and it failed its check on films. For about 55 bulk oxide glasses at room temperature, it gave a median 0.8 of the measured value, and 0.65 to 1.1 for eight in ten. About a quarter of those were measured as diffusivities, which we multiplied by our own heat capacities. For 19 oxide and nitride films the median was 0.8 too, but that range was 0.5 to 1.6, and it predicted the changes between one laboratory's films no better than assuming none. In–Zn and In–Ga–Zn oxides read 0.45 to 0.75, and no oxide of Hf or Zr could be checked. Other temperatures are nearly unchecked, and the cold values can be much lower still, as Si₃N₄'s was at 100 K.", "at_300_k_w_per_m_k": 0.766, "along_x_y_and_z_at_300_k_w_per_m_k": [0.693, 0.754, 0.851], "by_temperature_w_per_m_k": {"100 K": 0.39, "150 K": 0.532, "200 K": 0.635, "250 K": 0.711, "300 K": 0.766, "400 K": 0.836, "500 K": 0.876, "600 K": 0.9}}, "dielectric_response": {"method": "Perturbation theory in r²SCAN+rVV10 by our DFT code, on a shifted 2×2×2 mesh, with the ions' part from the harmonic modes at Γ. One soft mode can dominate that part in a cell.", "known_error": "These weren't themselves checked against measurements. In 356 oxide cells both constants were a median 2% above those of a method in VASP, whose static constant erred by about 25% against measured oxides. That one was 1.6 to 1.8 times too high for five of nine films with much La or Zr, and only 0.4 to 0.6 of the four highest measured constants, those of Nb₂O₅, SrTa₂O₆, LaLuO₃ and a bismuth borate.", "electronic_dielectric_constant": 4.23, "static_dielectric_constant": 18.6, "mean_born_charges_e": {"Hf": 4.98, "O": -2.41, "Ta": 5.69, "Y": 4.12}}, "run_times": ["r²SCAN+rVV10 relaxation, perturbation theory with a field and Allen–Feldman sums in our DFT code (100 atoms): 634 s on 16 vCPUs (AMD EPYC)."]}